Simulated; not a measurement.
{"formula": "LaRu4P4", "space_group": "P4/mmm", "property": "optical response and colour of a metal", "method": {"name": "r²SCAN", "program": "dft", "known_error": "In our tests on 21 metals, its reflectance near 633 nm missed the measured one by 4 percentage points in the median, but by 19 to 28 in copper, TiN and AuAl₂, and in an earlier test by 38 in VN."}, "notes": ["The spectrum is that of independent particles, without local fields or spin–orbit coupling. The free electrons' damping isn't calculated, but taken as 0.1 eV. The transitions between bands are smeared by 0.1 eV, and their lifetimes, which would smooth peaks and dips, are left out.", "A reflectance is a flat surface's at normal incidence, and the colour is that of its mirror reflection in daylight. They and ε are means over polarisations. The film is free-standing and has that mean ε, and the sunlight is AM1.5G. The sphere is far smaller than the wavelength, and a value for a range is a mean over photon energy.", "r²SCAN misplaces the f levels of La, so the transitions from or to them are unreliable.", "The lowest plasmon is taken as the first energy at which ε₁ rises through zero with an ε₂ under 2, or under 5 if that zero is sharp. The strongest peak of energy loss can lie far higher. Over 8 eV ε₁ often grazes zero, so the plasmon can be many eV wide, and another zero could have counted. Its energy hasn't been tested against measurement."], "values": {"unscreened_plasma_energy_of_free_electrons_eV": 2.88, "least_unscreened_plasma_energy_over_polarisations_eV": 2.49, "polarisation_of_plasmon_and_onset": "across c", "lowest_plasmon_eV": 17.49, "interband_onset_eV": null, "reflectance_percent": {"450 nm": 45, "550 nm": 48, "633 nm": 46, "650 nm": 46}, "permittivity_at_633_nm": {"ε1": 6.2, "ε2": 17}, "interband_ε2": {"0.5 eV": 48, "0.75 eV": 28, "1 eV": 25, "1.25 eV": 19, "1.5 eV": 16, "2 eV": 16, "3 eV": 12, "5 eV": 7.9}, "colour_CIELAB": {"L*": 74, "a*": -3, "b*": 2, "C*": 4}, "sunlight_absorbed_by_an_opaque_piece_percent": 50, "daylight_through_a_10_nm_film_percent": 26, "width_of_hyperbolic_range_eV": 0.0, "absorption_of_a_small_sphere_in_water_um2_per_um3": {"400 to 700 nm": 15, "700 to 1350 nm": 6.5}, "mean_interband_ε2_from_800_to_2500_nm": 25}, "structure": {"cell": {"a": 4.018, "c": 9.989}, "sites": [["La", "1a", 0, 0, 0], ["Ru", "4i", 0, 0.5, 0.2743], ["P", "2g", 0, 0, 0.3877], ["P", "2h", 0.5, 0.5, 0.1641]], "relaxed_in": "r²SCAN", "starting_structure": "a calculated one from the Open Quantum Materials Database"}, "ground_state": {"method": "r²SCAN", "program": "dft", "energy_above_hull_meV_per_atom": 55, "magnetic_order": "none"}, "notes_on_the_results": {"notes": ["The free electrons' plasma energy is 2.88 eV (3.1 across c and 2.5 along c). The plasmon is given for light polarised across c, where the crystal conducts best. That polarisation's ε₁ first rises through zero at 0.67 eV, but with an ε₂ of 18 that is too damped to count as a plasmon. The lowest zero that is sharp, or has little loss, is the plasmon at 17.49 eV.", "Up to 8 eV, the mean ε₂ of the transitions between bands has a local peak of 11 at 4.4 eV. For light polarised across c, the ε₂ of the transitions between bands is already over 1 at 0.3 eV, the lowest energy that is looked at, so no onset is given. A clear window, in which it stays under 1 just above the plasmon, is looked for only where the plasmon lies under 5 eV.", "At 633 nm, depending on the polarisation, it reflects 48% across c and 43% along c, a contrast of 4 points by the unrounded values.", "Between 0.5 and 5 eV, a small sphere of it in water absorbs with its most prominent peak at 3.76 eV, where its cross-section for each volume is 32 μm² per μm³ and ε is 2.2 + 4.9i for the polarisation that absorbs most. By 5 eV that cross-section has risen further, to 47. The sphere's plasmon needs ε₁ near −3.5 and a small ε₂.", "From 5.61 eV to 7.49 eV, ε₁ is negative for one polarisation and positive for another, and that is the widest of several such stretches. But to count as hyperbolic it has to be larger in size than ε₂ in both, and no such range is 0.05 eV wide. Within that stretch it comes nearest at 6.48 eV, where ε is −1.1 + 6.6i across c and 1.0 + 7.9i along c."]}, "run_times": {"this_property": ["r²SCAN single point with independent-particle optics (9 atoms, 384 k-points, 192-point k-mesh for the optics, 131 bands, k·p interpolation between the k-points): 62 s on 4 vCPUs (AMD EPYC)."]}}